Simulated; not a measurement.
{"formula": "Li3NbO4", "space_group": "I-43m", "property": "point defect", "of": {"defect": "Li on Nb's site"}, "method": {"name": "r²SCAN supercell at one k-point, searched from several starting structures in PBEsol, corrected for its size, and set against HSE06's band edges", "program": "VASP 6.6.1, with our DFT code for the band edges and the permittivity, and pydefect 0.10.1 for the correction"}, "notes": ["Each charge's spin was chosen at a k-point that splits degenerate levels, and in PBEsol unless another came close there, so a higher one may be the true one. Only the nearest neighbours are listed, so longer bonds may be left out.", "The remaining notes are on the crystal's structure and ground state.", "In a wide-gap oxide of Ti, V, Nb, Ta, Mo or W, the gap in r²SCAN is typically 0 to 15% below the measured edge of absorption, by our tests."], "caution": "Some of these results are doubtful; see the notes after them.", "values": {"stable_charges": null, "transition_levels": null}, "structure": {"cell": {"a": 8.397}, "sites": [["Li", "24g", 0.1211, 0.1211, 0.3937], ["Nb", "8c", 0.3594, 0.3594, 0.3594], ["O", "8c", 0.1134, 0.1134, 0.1134], ["O", "24g", 0.123, 0.123, 0.6372]], "relaxed_in": "r²SCAN", "starting_structure": "a measured one from the Crystallography Open Database"}, "ground_state": {"method": "r²SCAN", "program": "our DFT code", "energy_above_hull_meV_per_atom": 0, "magnetic_order": "none"}, "notes_on_the_results": {"notes": ["Charges from +4 to −4 were calculated, in a supercell of 128 atoms whose images lie 11.9 Å apart. There, at one mean-value k-point, away from Γ, VASP relaxed 64 defect structures with PBEsol, and then, with r²SCAN, the best at each charge that the defect held. A relaxation stops, often at its first step in the second functional, once it is predicted to gain under 4 meV more in the first or 8 meV in the second, and that gain is counted. One that runs out of steps may have up to 50 meV left. The size correction (after Kumagai and Oba) uses a static permittivity of 17.3.", "The band edges are HSE06's, by our DFT code, 5.5 eV apart. Aligned by the mean electrostatic potential, HSE06's valence-band top lies 0.73 eV below r²SCAN's, and its conduction-band bottom 0.32 eV above r²SCAN's, whose gap is 4.47 eV with the supercell's settings. Unless it is said below, a deep level stays put while those edges move, so its depth changes by that edge's shift.", "The defect's levels aren't settled, since at a charge of +1 and −1 a run didn't finish or didn't settle.", "The study goes on without counting those runs of the defect, so none of the numbers below is settled. As the Fermi level rises through the gap, the defect's charge goes from +2 to +1, then −1, then −2, then −3, then −4. (+2/+1) lies 0.48 eV above the valence-band top and 5.04 eV below the conduction-band bottom. (+1/−1) lies 2.02 eV above the valence-band top and 3.49 eV below the conduction-band bottom. It takes more than one electron at once (negative U), and there the charge 0 lies 0.45 eV higher. (−1/−2) lies 2.79 eV above the valence-band top and 2.72 eV below the conduction-band bottom. (−2/−3) lies 2.92 eV above the valence-band top and 2.59 eV below the conduction-band bottom. (−3/−4) lies 3.37 eV above the valence-band top and 2.14 eV below the conduction-band bottom.", "At a charge of −4, it has 6 O at 1.96 to 2.38 Å, where Nb had 6 O at 1.88 to 2.16 Å. At a charge of −3, with one unpaired electron and 90% of the atoms' spin on three O, it has 6 O at 1.96 to 2.29 Å, where Nb had 6 O at 1.88 to 2.16 Å. At a charge of −2, with two unpaired electrons and 92% of the atoms' spin on three O, it has 6 O at 2.02 to 2.12 Å, where Nb had 6 O at 1.88 to 2.16 Å, and lies 0.3 Å off the site. At a charge of −1, with one unpaired electron and 81% of the atoms' spin on two O, it has 5 O at 1.80 to 2.30 Å, where Nb had 6 O at 1.88 to 2.16 Å (of which 1 O is now 2.31 Å away), and lies 0.6 Å off the site, and one O atom has moved 1.4 Å off its site, and two O have formed a bond of 1.44 Å. At a charge of +1, with one unpaired electron and 82% of the atoms' spin on three O, it has 5 O at 1.84 to 2.12 Å, where Nb had 6 O at 1.88 to 2.16 Å (of which 1 O is now 2.32 Å away), and lies 0.7 Å off the site, and one O atom has moved 1.6 Å off its site, and two O have formed a bond of 1.37 Å.", "Formation energy, not settled: 2.96 eV with the Fermi level in mid-gap (1.21 eV at the valence-band top and −7.24 eV at the conduction-band bottom), under the conditions of growth that favour the defect most, with chemical potentials, counted from the elements at 0 K, of −2.55 eV for Li and −8.97 eV for Nb, in equilibrium with O₂ gas at 1000 K and 1 bar and solid Li₈Nb₂O₉ from the Materials Project. Under the conditions that favour it least, it costs 6.59 eV more. Where the energy is below zero, the defect would form until it had moved the Fermi level.", "At a charge of −2 the defect can capture a hole from the valence-band top, which frees 2.79 eV. Its luminescence isn't settled, since its levels aren't, so these numbers are only for information. The atoms then move, by 5.8 amu^½ Å in mass-weighted distance, and give 1.90 eV to phonons, so the emission peaks at 0.89 eV. Of that relaxation, 0.38 eV is the correction for the cell's size, mostly for the ions' polarisation beyond it. The motion and its forces are only those within the cell. By the forces that set off that motion, the phonons' mean energy is 29 meV, and so the Huang–Rhys factor is 66. That makes the band 0.55 eV wide at half its height in the cold, and 0.78 eV at 300 K. The two states' parabolas cross 0.10 eV up, which is the classical barrier to capture without light. Any error in HSE06's gap passes into these energies.", "At a charge of +1 and −1 at least one starting structure didn't settle, or rearranged the whole cell, and is left out. The spin isn't settled, since with no unpaired electrons the charge of −2 lies only about 0.01 eV higher than with two."], "on_the_method": {"known_error": "This sort of defect wasn't checked systematically, but donors' levels deeper than 0.1 eV were 0.4 eV from measured ones on average, and anion vacancies' 0.6 eV; formation energies were 0.5 eV off for Schottky and Frenkel pairs, nearly all in halides, and a like calculation of neutral oxygen vacancies was 0.8 eV off."}}, "run_times": {"this_property": ["Our DFT code, r²SCAN single point (32 atoms, 32 k-points): 11 s on 4 vCPUs (AMD EPYC).", "Our DFT code, HSE06 single point with band energies (32 atoms, 3×3×3 k-mesh, bands at 3 k-points): 59 s on 16 vCPUs (AMD EPYC).", "Our DFT code, r²SCAN single point with band energies (32 atoms, 4×4×4 k-mesh, bands at 4 k-points): 7 s on 4 vCPUs (AMD EPYC).", "Our DFT code, r²SCAN DFPT Γ-point phonons, permittivity and Born charges with their ground state (32 atoms, 32 k-points, further k-points of its own for the field's response): 29 s on 16 vCPUs (AMD EPYC).", "pydefect, finite-size charge corrections, 62 runs: 2 to 3 s each on 4 vCPUs, summing to 2.6 min.", "Its runs, timed or not, include those on the perfect crystal, and any on an element, but not those behind its hull of competing phases."]}}